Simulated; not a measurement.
{"formula": "K4U3PuO12", "space_group": "Im-3m", "property": "relaxed structure and formation energy", "method": {"name": "r²SCAN+U (U = 1 eV on uranium)", "program": "dft", "known_error": "On oxides and halides of Ce and uranium in our tests, it missed measured formation enthalpies by 0.04 eV per atom on average."}, "notes": ["A learned potential took the relaxation's first steps, and DFT finished it. No distortion of lower symmetry was looked for, except any that an order of spins or orbitals brings, so the crystal may be unstable against one.", "The values with spin–orbit coupling rest on a further run, with no atom moved and the spins started along c. All the others leave it out.", "The hull is built from a list of measured and predicted phases of these elements, in the same method. Most of those were relaxed by a learned potential and then loosely by DFT, which in a few left the potential's cell as it was.", "The energies of the metals with a U, and of O₂, F₂ and Cl₂, each have a shift that is fitted to measured formation enthalpies.", "The density takes Pu's mass number as 244.", "A label such as O1 counts that element's sites, in the structure's order.", "Our list of phases has no other structure of this formula, so none was compared.", "A partly filled 5f shell has several states in r²SCAN, and a calculation can end in one that is up to 0.1 eV per atom above the lowest, with another gap and another ranking of the magnetic orders.", "The moments on uranium and plutonium are the spins alone, without the orbital moment, which opposes the spin and is usually as large or larger. The real moments on uranium and plutonium, and their order, may be quite different, or they may vanish.", "Uranium and plutonium have no stable isotopes, so this crystal is radioactive.", "Whether the band gap is direct is left open, since the calculated cell, of 40 atoms, is nearly 8 copies of a smaller one, whose bands it folds together. r²SCAN puts the filled 5f levels of plutonium too high and the empty ones too low, so the real gap may be much wider than r²SCAN's, as it was by 1.5 to 2 eV in our tests of three dioxides.", "The formation energy isn't corrected for spin–orbit coupling.", "r²SCAN+U can choose the wrong magnetic order, or give one to a crystal that really has none."], "caution": "Some of these results are doubtful; see the notes after them.", "structure": {"cell": {"a": 8.591}, "sites": [["K", "8c", 0.25, 0.25, 0.25], ["U", "6b", 0, 0.5, 0.5], ["Pu", "2a", 0, 0, 0], ["O", "12d", 0.25, 0, 0.5], ["O", "12e", 0.2492, 0, 0]], "relaxed_in": "r²SCAN+U (U = 1 eV on uranium)", "before_relaxation": {"source": "a calculated one from the Alexandria database", "space_group": "Im-3m", "cell": {"a": 8.654}, "sites": [["K", "8c", 0.25, 0.25, 0.25], ["U", "6b", 0, 0.5, 0.5], ["Pu", "2a", 0, 0, 0], ["O", "12d", 0.25, 0, 0.5], ["O", "12e", 0.2589, 0, 0]]}}, "values": {"formation_energy_eV_per_atom": -3.102, "energy_above_hull_meV_per_atom": 26, "band_gap_eV": 0.85, "density_g_per_cm3": 6.84, "volume_Å3_per_atom": 15.85, "magnetic_order": "antiferromagnetic", "kind_of_order_is_decided_in_this_method": true, "net_moment_μB_per_formula_unit": 0.0, "band_gap_with_spin_orbit_eV": 0.84, "dimensions_of_bonding": 3, "is_polar": false, "nearest_neighbours_Å": {"Pu–O": 2.14, "U–O": 2.15, "K–O": 3.04}, "neighbours": {"K": "12 O at 3.04 Å [KO₁₂ cuboctahedron]", "U": "6 O at 2.15 Å [UO₆ octahedron]", "Pu": "6 O at 2.14 Å [PuO₆ octahedron]", "O1": "2 U at 2.15 Å (180° apart) and 4 K at 3.04 Å", "O2": "1 Pu at 2.14 Å, 1 U at 2.15 Å and 4 K at 3.04 Å"}, "shortest_distances_of_other_pairs_Å": {"K–U": 3.72, "K–Pu": 3.72}, "lowest_mixture_of_other_formulas": [{"formula": "KUO3", "space_group": "Pm-3m", "share_of_atoms": 0.5, "formation_energy_eV_per_atom": -3.177, "structure_is_from": "the Materials Project"}, {"formula": "K2UO4", "space_group": "I4/mmm", "share_of_atoms": 0.35, "formation_energy_eV_per_atom": -2.821, "structure_is_from": "the Materials Project"}, {"formula": "PuO2", "space_group": "Fm-3m", "share_of_atoms": 0.15, "formation_energy_eV_per_atom": -3.679, "structure_is_from": "the Materials Project"}], "energy_above_that_mixture_meV_per_atom": 26}, "notes_on_the_results": {"notes": ["Through its 6 O, U shares corners with 4 U (U–O–U 180°) and 2 Pu. Through its 6 O, Pu shares corners with 6 U. That count leaves out K.", "The formation energy is relative to bcc K, uranium's fitted energy, distorted δ-Pu (not its usual form, antiferromagnetic in r²SCAN, unlike the real metal) and O₂'s fitted energy.", "Occupations of the f shells' natural orbitals, out of 1 for each spin, with U = 1 eV on uranium: U, majority 1.00, 0.23 × 2, 0.22, 0.08 × 3 and minority 0.17 × 2, 0.16, 0.08 × 3, 0.00. These 5f orbitals are found without spin–orbit coupling, which would mix them, so the real states are combinations of them.", "The electrons with a U may settle in several states, and this is the lowest that a search found in this cell.", "Spin–orbit coupling changes the gap by at most a third, and on average narrows the direct gaps by under a third of the least one, so the bands are taken not to be inverted by it. Its band edges weren't searched for again with spin–orbit coupling, so its gap with that may be too wide."]}, "run_times": {"relaxation_and_ground_state": ["The learned potential PET-OMat, first guess at the structure, which DFT may not use (20 atoms): 11 s on 4 vCPUs (AMD EPYC).", "r²SCAN+U single point, 10 runs: from 22 s (20 atoms, 3×3×3 k-mesh, spin-polarised) to 70 s (40 atoms, 16 k-points, spin-polarised, light settings) on 4 vCPUs, summing to 8.1 min.", "r²SCAN+U single point, 9 runs (spin-polarised): from 24 s (20 atoms, 6×6×6 k-mesh) to 2.7 min (40 atoms, 16 k-points, light settings) on 16 vCPUs, summing to 9.5 min.", "r²SCAN+U search for the lowest filling of the orbitals, 2 runs (spin-polarised, light settings): 25 s (40 atoms, 4 k-points) and 2.3 min (20 atoms, 2×2×2 k-mesh) on 4 vCPUs.", "r²SCAN+U relaxation (20 atoms, 5×5×5 k-mesh, spin-polarised, 6 steps): 70 s on 16 vCPUs (Intel Xeon).", "r²SCAN+U single point with band energies, 3 runs (40 atoms, spin-polarised): from 26 s (3×3×3 k-mesh, bands at 8 k-points) to 55 s (54 k-points, bands at 8 k-points) on 16 vCPUs (Intel Xeon), summing to 2.2 min.", "r²SCAN+U+SOC single point with band energies (40 atoms, 3×3×3 k-mesh, bands at 8 k-points): 6.2 min on 16 vCPUs (AMD EPYC).", "Together these used 5.8 vCPU-hours."]}}